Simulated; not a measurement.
{"formula": "CrMn2Ru3", "space_group": "C2/c", "property": "relaxed structure and formation energy", "method": {"name": "r²SCAN", "program": "dft", "known_error": "On magnetic metals in our tests, it missed measured formation enthalpies by 0.08 eV per atom and volumes by 2% on average. Its competing phases and elements may have used any of our builds. Put on one zero, their energies agreed within 0.13 meV per atom in nine of ten, but about one magnetic run in fifty ended in another state."}, "notes": ["A learned potential took the relaxation's first steps, and DFT finished it. No distortion of lower symmetry was looked for, except any that an order of spins or orbitals brings, so the crystal may be unstable against one.", "The hull is built from a list of measured and predicted phases of these elements, in the same method. Most of those were relaxed by a learned potential and then loosely by DFT, which in a few left the potential's cell as it was.", "In our tests the cohesive energies of 22 transition metals missed by 0.4 eV per atom on average, and a compound carries its elements' errors in proportion.", "The states at the Fermi level are averaged over about 0.1 eV.", "A label such as Ru1 counts that element's sites, in the structure's order.", "Our list of phases has no other structure of this formula, so none was compared.", "r²SCAN puts the magnetic metals Cr, Fe and Co too low in energy beside many of their compounds, so one that has been made can seem unstable, most of all where that element is among its competing phases. In our tests, the formation energies of CoSb, Co₂P, Zr₂Co, HfCo₂, FeGe, FeSi and Cr₃Si lay about 0.1 to 0.2 eV per atom above measured ones, but those of Pt's alloys with Cr or Fe (CrPt₃, FePt, FePt₃ and Fe₃Pt) lay about as far below.", "r²SCAN can give a metal moments that are too large, or that the real one lacks, and can choose the wrong order.", "r²SCAN's large moments on Mn made several metals' volumes over 5% too large in our tests."], "caution": "Some of these results are doubtful; see the notes after them.", "values": {"formation_energy_eV_per_atom": 0.023, "energy_above_hull_meV_per_atom": 126, "cohesive_energy_eV_per_atom": 4.78, "band_gap_eV": 0.0, "states_at_fermi_level_per_eV_per_atom": 1.01, "unenhanced_sommerfeld_coefficient_mJ_per_K2_per_mol_of_atoms": 2.39, "density_g_per_cm3": 9.55, "volume_Å3_per_atom": 13.47, "magnetic_order": "antiferromagnetic", "kind_of_order_is_decided_in_this_method": true, "net_moment_μB_per_formula_unit": 0.0, "dimensions_of_bonding": 3, "is_polar": false, "nearest_neighbours_Å": {"Mn–Ru": 2.64, "Ru–Ru": 2.64, "Cr–Ru": 2.65}, "neighbours": {"Cr": "8 Ru at 2.65 to 2.68 Å, 2 Mn at 2.67 Å and 2 Cr at 2.72 Å [cuboctahedron]", "Mn": "8 Ru at 2.64 to 2.74 Å, 1 Cr at 2.67 Å and 3 Mn at 2.67 Å [anticuboctahedron]", "Ru1": "4 Ru (2 at 2.64 and 2 at 2.72 Å), 4 Cr (2 at 2.65, 1 at 2.66 and 1 at 2.68 Å) and 4 Mn (2 at 2.65 and 2 at 2.69 Å) [cuboctahedron]", "Ru2": "6 Mn at 2.64 to 2.74 Å, 4 Ru (1 at 2.64, 1 at 2.66 and 2 at 2.67 Å) and 2 Cr at 2.67 Å [anticuboctahedron]"}, "lowest_mixture_of_other_formulas": [{"formula": "CrMn2Ru", "space_group": "Fm-3m", "share_of_atoms": 0.667, "formation_energy_eV_per_atom": -0.155, "structure_is_by_analogy": true}, {"formula": "Ru", "share_of_atoms": 0.333}], "energy_above_that_mixture_meV_per_atom": 126}, "structure": {"cell": {"a": 13.351, "b": 5.34, "c": 4.658, "beta": 103.17}, "sites": [["Cr", "4e", 0, 0.1324, 0.25], ["Mn", "8f", 0.1674, 0.378, 0.534], ["Ru", "4e", 0, 0.631, 0.25], ["Ru", "8f", 0.1665, 0.1231, 0.022]], "relaxed_in": "r²SCAN", "before_relaxation": {"source": "a calculated one from the Alexandria database", "space_group": "C2/c", "cell": {"a": 12.904, "b": 5.229, "c": 4.601, "beta": 103.29}, "sites": [["Cr", "4e", 0, 0.1318, 0.25], ["Mn", "8f", 0.1699, 0.3731, 0.532], ["Ru", "4e", 0, 0.624, 0.25], ["Ru", "8f", 0.1679, 0.122, 0.0407]]}}, "notes_on_the_results": {"notes": ["The formation energy is relative to antiferromagnetic bcc Cr, antiferromagnetic δ-Mn (lower in r²SCAN than its usual form) and hcp Ru.", "Against the structure on which the magnetic orders were first compared, the lowest one's relaxation strains the crystal by up to 1.9% and shifts atoms by up to 0.11 Å."]}, "run_times": {"relaxation_and_ground_state": ["The learned potential PET-OMat, first guess at the structure, which DFT may not use (12 atoms): 9 s on 4 vCPUs (AMD EPYC).", "r²SCAN single point (12 atoms, 60 k-points, spin-polarised): 11 min on 4 vCPUs (Intel Xeon).", "r²SCAN relaxation, 5 runs (spin-polarised): from 53 s (12 atoms, 280 k-points, 8 steps) to 83 s (12 atoms, 243 k-points, 6 steps) on 16 vCPUs (Intel Xeon), summing to 6.1 min.", "r²SCAN single point, 21 runs (spin-polarised): from 12 s (12 atoms, 192 k-points, light settings) to 97 s (24 atoms, 288 k-points) on 16 vCPUs, summing to 12 min.", "r²SCAN single point with band energies (12 atoms, 576 k-points, bands at 391 k-points, spin-polarised): 2.3 min on 16 vCPUs (Intel Xeon).", "Together these used 6.2 vCPU-hours."]}}